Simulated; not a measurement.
{"material": "Sb(0001) on HfO₂(100) (polar orthorhombic hafnia structure)", "family": "metal films on oxides and halides", "design": {"metal": "Sb(0001)", "substrate": "o-HfO2(100)"}, "interface": "Sb(0001) on HfO₂(100) (polar orthorhombic hafnia structure)", "metal_structure": "α-arsenic", "model": "A clean film on a clean face, at 0 K. It is strained to a common cell with at least six of its atoms to a layer, and never to a smaller one or a multiple of that, even where the two lattices match, so it usually meets the face at many different sites. The work of adhesion is the work to part them, or twice the metal's surface energy if that is less. The contact angle follows from it by the Young–Dupré equation.", "method": "r²SCAN+rVV10 with PAW at 450 eV, in the DFT code. The learned potential PET-MAD searched for the face's reconstruction and the film's placing, and DFT relaxed the lowest that it found, with the ceramic's lower half held and the film's outer layers rigid. There is no dipole correction. Each material's crystal and surface energy, and an insulator's band edges, were calculated once beforehand, and aren't among this design's timed runs.", "check_against_measurements": {"summary": "The work of adhesion was compared with published wetting, mostly read at second hand (Harding 1970, Ogino 1973, Li 1992, Gladkikh 2015, and others). Nearly all is of liquid drops, whose works were divided by 0.78, the median ratio of the liquids' measured tensions to the calculated surface energies. On 46 pairs, changes were 0.73 J/m² off, against 0.84 for predicting none, but changes of substrate alone were no better than predicting none, and Fe, Co and Ni on silica came out about 1 J/m² too low. So the least change is supported only for a change of metal. A single contact angle, fitted to all pairs, does better, at 0.60. Pairs that reacted in the laboratory were left out, though some are allowed here, such as Ti on MgO. The angle was not scored, and the height and the barrier are unchecked. Three pairs that were found later, on Y₂O₃ and BaTiO₃, were missed by 0.4 to 0.6 J/m², and leave those figures nearly as they are. Only 16 of the listed crystals were compared, so the rest are unchecked, as are films of Sb, Bi and compounds.", "properties": {"work of adhesion": {"bar": "missed, with an error in a change of 0.73 J/m² where at most 0.45 was allowed, and 73% of signs right where 80% were needed", "least_change_taken_as_resolved": "0.8 J/m²"}}, "failed": {"a work of adhesion's change between two substrates": "an error in a change of 0.68 J/m², against a bar of 0.45 and 0.60 for predicting no change"}}, "warnings": ["To fit the cell, the film is strained by over 7% in one direction, far more than a thick film would hold. The work to part is that strained film's, while the metal's surface energy, which sets the contact angle and caps the work of adhesion, is the unstrained one."], "work_of_adhesion_J_per_m2": 0.42, "work_to_part_J_per_m2": 0.42, "work_to_part_before_sides_relax_J_per_m2": 0.45, "work_to_part_by_PET_MAD_J_per_m2": 0.23, "given_back_as_sides_relax_J_per_m2": {"film": 0.01, "ceramic": 0.02}, "contact_angle_degrees": 67, "metal_surface_energy_J_per_m2": 0.3, "ceramic_surface_energy_mean_of_both_faces_J_per_m2": 1.98, "first_layer_above_highest_ceramic_atom_angstrom": 2.36, "first_layer_to_nearest_ceramic_atom": {"Sb–O": {"least_angstrom": 3.1, "mean_angstrom": 3.19, "film_atoms": 6, "film_atoms_near_the_least": 6, "near_means_within_angstrom": 0.35}, "Sb–Hf": {"least_angstrom": 3.31, "mean_angstrom": 3.53, "film_atoms": 6, "film_atoms_near_the_least": 5, "near_means_within_angstrom": 0.35}}, "in_the_top_angstrom_of_a_cell_of_the_bare_face": "2 O and 1 Hf", "area_angstrom2": 101.3, "film_principal_strains": [0.0961, -0.0508], "angle_as_laid_between_film_shortest_in_plane_bond_and_face_shortest_repeat_degrees": 11.3, "k_mesh": [4, 2, 1], "electron_barrier_with_HSE06_edges_eV": 2.58, "ceramic_HSE06_gap_on_its_mesh_eV": 6.14, "barrier_range_over_the_middle_atoms_eV": 0.25, "barrier_definition": "The bulk's HSE06 conduction edge, lined up on the electrostatic potential at the slab's middle atoms, less the slab's r²SCAN+rVV10 Fermi level. The range is the span of those atoms' line-ups. That span is between single sites of a thin, relaxed slab, and isn't the mean's error. In 173 test designs the innermost atoms alone moved the mean by at most about 0.25 eV.", "bulk_HSE06_and_r2SCAN_edges_seconds_on_16_CPUs": 103, "crystals": ["HfO₂ is indexed in Pca21, with a = 5.230 Å, b = 5.018 Å, c = 5.045 Å, as DFT relaxed it. It started from the Materials Project's entry mp-685097, which PET-MAD relaxed first.", "Sb is indexed in R-3m, with a = 4.328 Å, c = 11.344 Å, as DFT relaxed it. It started from the Crystallography Open Database's entry 9009655, which PET-MAD relaxed first."], "structure_relaxed_by_PET_MAD": {"cell_angstrom": [[5.018, 5.045, 0.0], [-10.036, 10.09, 0.0], [0.0, 0.0, 32.579]], "elements": ["O", "O", "O", "O", "O", "O", "O", "O", "Hf", "Hf", "Hf", "Hf", "Hf", "Hf", "Hf", "Hf", "O", "O", "O", "O", "O", "O", "O", "O", "O", "O", "O", "O", "O", "O", "O", "O", "Hf", "Hf", "Hf", "Hf", "Hf", "Hf", "Hf", "Hf", "O", "O", "O", "O", "O", "O", "O", "O", "O", "O", "O", "O", "O", "O", "O", "O", "Hf", "Hf", "Hf", "Hf", "Hf", "Hf", "Hf", "Hf", "O", "O", "O", "O", "O", "O", "O", "O", "O", "O", "O", "O", "O", "O", "O", "O", "Hf", "Hf", "Hf", "Hf", "Hf", "Hf", "Hf", "Hf", "O", "O", "O", "O", "O", "O", "O", "O", "Sb", "Sb", "Sb", "Sb", "Sb", "Sb", "Sb", "Sb", "Sb", "Sb", "Sb", "Sb", "Sb", "Sb", "Sb", "Sb", "Sb", "Sb", "Sb", "Sb", "Sb", "Sb", "Sb", "Sb", "Sb", "Sb", "Sb", "Sb", "Sb", "Sb", "Sb", "Sb", "Sb", "Sb", "Sb", "Sb"], "positions_angstrom": [[0.029, 6.309, 5.5], [-4.989, 6.309, 5.5], [-4.989, 11.354, 5.5], [0.029, 1.264, 5.5], [-2.546, 9.019, 5.725], [-7.564, 9.019, 5.725], [2.472, 3.974, 5.725], [-2.546, 3.974, 5.725], [-3.812, 7.586, 6.446], [-3.812, 12.631, 6.446], [1.206, 2.541, 6.446], [1.206, 7.586, 6.446], [-1.207, 10.19, 6.627], [-6.225, 10.19, 6.627], [3.811, 5.145, 6.627], [-1.207, 5.145, 6.627], [-2.273, 6.712, 7.285], [-2.273, 11.757, 7.285], [-7.291, 11.757, 7.285], [2.745, 6.712, 7.285], [-4.897, 8.863, 7.59], [-4.897, 13.908, 7.59], [0.121, 3.818, 7.59], [0.121, 8.863, 7.59], [-4.887, 6.352, 8.073], [-4.887, 11.396, 8.073], [0.131, 1.307, 8.073], [0.131, 6.352, 8.073], [-2.229, 9.333, 8.456], [-7.247, 9.333, 8.456], [2.789, 4.288, 8.456], [-2.229, 4.288, 8.456], [-1.204, 7.609, 9.026], [-6.222, 7.609, 9.026], [-6.222, 12.653, 9.026], [-1.204, 2.564, 9.026], [-3.864, 10.125, 9.335], [-8.882, 10.125, 9.335], [1.154, 5.08, 9.335], [-3.864, 5.08, 9.335], [-2.871, 6.874, 9.875], [-2.871, 11.919, 9.875], [-7.889, 11.919, 9.875], [2.147, 6.874, 9.875], [-0.204, 8.826, 10.414], [-5.222, 8.826, 10.414], [-5.222, 13.871, 10.414], [-0.204, 3.781, 10.414], [-0.204, 6.303, 10.576], [-5.222, 6.303, 10.576], [-5.222, 11.348, 10.576], [-0.204, 1.258, 10.576], [-2.857, 9.361, 11.104], [-7.873, 9.358, 11.103], [2.166, 4.309, 11.099], [-2.853, 4.315, 11.096], [-3.863, 7.6, 11.641], [-3.866, 12.645, 11.643], [1.154, 2.557, 11.638], [1.158, 7.605, 11.636], [-1.204, 10.122, 11.953], [-6.222, 10.118, 11.948], [3.819, 5.07, 11.953], [-1.196, 5.072, 11.956], [-2.248, 6.779, 12.56], [-2.249, 11.828, 12.565], [-7.275, 11.819, 12.551], [2.762, 6.768, 12.545], [-4.922, 8.839, 12.929], [-4.908, 13.894, 12.93], [0.114, 3.796, 12.932], [0.094, 8.832, 12.928], [-4.907, 6.311, 13.408], [-4.905, 11.361, 13.379], [0.103, 1.256, 13.431], [0.102, 6.297, 13.45], [-2.296, 9.226, 13.72], [-7.313, 9.235, 13.745], [2.723, 4.183, 13.728], [-2.3, 4.168, 13.685], [-1.241, 7.636, 14.344], [-6.238, 7.65, 14.342], [-6.251, 12.676, 14.325], [-1.256, 2.575, 14.328], [-3.829, 10.12, 14.551], [-8.862, 10.089, 14.598], [1.175, 5.012, 14.595], [-3.827, 5.033, 14.544], [-2.567, 6.454, 15.297], [-2.557, 11.532, 15.3], [-7.563, 11.532, 15.305], [2.436, 6.486, 15.302], [0.008, 8.802, 15.511], [-4.984, 8.812, 15.509], [-5.005, 13.774, 15.503], [-0.047, 3.711, 15.508], [-4.978, 11.364, 17.896], [-0.8, 12.16, 17.986], [-8.335, 14.77, 17.936], [-4.169, 15.618, 17.928], [-11.742, 18.117, 18.006], [-7.537, 18.988, 17.918], [-1.712, 14.672, 19.339], [-2.593, 10.476, 19.443], [-5.082, 18.078, 19.351], [-5.882, 13.827, 19.341], [-8.413, 21.376, 19.463], [-9.246, 17.22, 19.372], [-3.568, 12.811, 21.787], [-4.404, 8.607, 21.787], [-6.913, 16.174, 21.787], [-7.75, 11.97, 21.787], [-10.259, 19.537, 21.787], [-11.095, 15.333, 21.787], [-5.241, 11.129, 23.298], [-1.059, 11.97, 23.298], [-8.586, 14.492, 23.298], [-4.404, 15.333, 23.298], [-11.931, 17.856, 23.298], [-7.75, 18.696, 23.298], [-1.896, 14.492, 25.569], [-2.732, 10.288, 25.569], [-5.241, 17.856, 25.569], [-6.077, 13.652, 25.569], [-8.586, 21.219, 25.569], [-9.422, 17.015, 25.569], [-3.568, 12.811, 27.079], [-4.404, 8.607, 27.079], [-6.913, 16.174, 27.079], [-7.75, 11.97, 27.079], [-10.259, 19.537, 27.079], [-11.095, 15.333, 27.079]]}, "structure_relaxed_by_DFT": {"cell_angstrom": [[5.018, 5.045, 0.0], [-10.036, 10.09, 0.0], [0.0, 0.0, 32.579]], "elements": ["O", "O", "O", "O", "O", "O", "O", "O", "Hf", "Hf", "Hf", "Hf", "Hf", "Hf", "Hf", "Hf", "O", "O", "O", "O", "O", "O", "O", "O", "O", "O", "O", "O", "O", "O", "O", "O", "Hf", "Hf", "Hf", "Hf", "Hf", "Hf", "Hf", "Hf", "O", "O", "O", "O", "O", "O", "O", "O", "O", "O", "O", "O", "O", "O", "O", "O", "Hf", "Hf", "Hf", "Hf", "Hf", "Hf", "Hf", "Hf", "O", "O", "O", "O", "O", "O", "O", "O", "O", "O", "O", "O", "O", "O", "O", "O", "Hf", "Hf", "Hf", "Hf", "Hf", "Hf", "Hf", "Hf", "O", "O", "O", "O", "O", "O", "O", "O", "Sb", "Sb", "Sb", "Sb", "Sb", "Sb", "Sb", "Sb", "Sb", "Sb", "Sb", "Sb", "Sb", "Sb", "Sb", "Sb", "Sb", "Sb", "Sb", "Sb", "Sb", "Sb", "Sb", "Sb", "Sb", "Sb", "Sb", "Sb", "Sb", "Sb", "Sb", "Sb", "Sb", "Sb", "Sb", "Sb"], "positions_angstrom": [[0.029, 6.309, 5.5], [-4.989, 6.309, 5.5], [-4.989, 11.354, 5.5], [0.029, 1.264, 5.5], [-2.546, 9.019, 5.725], [-7.564, 9.019, 5.725], [2.472, 3.974, 5.725], [-2.546, 3.974, 5.725], [-3.812, 7.586, 6.446], [-3.812, 12.631, 6.446], [1.206, 2.541, 6.446], [1.206, 7.586, 6.446], [-1.207, 10.19, 6.627], [-6.225, 10.19, 6.627], [3.811, 5.145, 6.627], [-1.207, 5.145, 6.627], [-2.273, 6.712, 7.285], [-2.273, 11.757, 7.285], [-7.291, 11.757, 7.285], [2.745, 6.712, 7.285], [-4.897, 8.863, 7.59], [-4.897, 13.908, 7.59], [0.121, 3.818, 7.59], [0.121, 8.863, 7.59], [-4.887, 6.352, 8.073], [-4.887, 11.396, 8.073], [0.131, 1.307, 8.073], [0.131, 6.352, 8.073], [-2.229, 9.333, 8.456], [-7.247, 9.333, 8.456], [2.789, 4.288, 8.456], [-2.229, 4.288, 8.456], [-1.204, 7.609, 9.026], [-6.222, 7.609, 9.026], [-6.222, 12.653, 9.026], [-1.204, 2.564, 9.026], [-3.864, 10.125, 9.335], [-8.882, 10.125, 9.335], [1.154, 5.08, 9.335], [-3.864, 5.08, 9.335], [-2.871, 6.874, 9.875], [-2.871, 11.919, 9.875], [-7.889, 11.919, 9.875], [2.147, 6.874, 9.875], [-0.204, 8.826, 10.414], [-5.222, 8.826, 10.414], [-5.222, 13.871, 10.414], [-0.204, 3.781, 10.414], [-0.204, 6.303, 10.576], [-5.222, 6.303, 10.576], [-5.222, 11.348, 10.576], [-0.204, 1.258, 10.576], [-2.859, 9.376, 11.094], [-7.876, 9.372, 11.092], [2.163, 4.322, 11.089], [-2.856, 4.329, 11.084], [-3.864, 7.599, 11.654], [-3.866, 12.642, 11.656], [1.154, 2.554, 11.654], [1.157, 7.603, 11.652], [-1.208, 10.128, 11.964], [-6.228, 10.123, 11.96], [3.814, 5.074, 11.961], [-1.199, 5.077, 11.964], [-2.216, 6.818, 12.523], [-2.216, 11.865, 12.531], [-7.244, 11.854, 12.52], [2.794, 6.804, 12.51], [-4.899, 8.862, 12.916], [-4.888, 13.916, 12.911], [0.133, 3.817, 12.917], [0.116, 8.858, 12.918], [-4.883, 6.326, 13.4], [-4.882, 11.377, 13.363], [0.123, 1.273, 13.423], [0.122, 6.314, 13.434], [-2.283, 9.25, 13.709], [-7.294, 9.257, 13.736], [2.738, 4.204, 13.718], [-2.295, 4.186, 13.659], [-1.22, 7.66, 14.343], [-6.203, 7.675, 14.349], [-6.215, 12.702, 14.329], [-1.236, 2.605, 14.327], [-3.812, 10.146, 14.561], [-8.835, 10.119, 14.61], [1.199, 5.034, 14.606], [-3.809, 5.042, 14.557], [-2.546, 6.474, 15.249], [-2.541, 11.571, 15.254], [-7.536, 11.57, 15.264], [2.44, 6.532, 15.255], [0.019, 8.809, 15.491], [-4.961, 8.832, 15.49], [-4.97, 13.783, 15.476], [-0.057, 3.749, 15.483], [-4.982, 11.355, 17.772], [-0.788, 12.096, 17.88], [-8.325, 14.754, 17.877], [-4.211, 15.642, 17.857], [-11.796, 18.121, 17.92], [-7.554, 19.002, 17.823], [-1.712, 14.651, 19.214], [-2.621, 10.474, 19.364], [-5.117, 18.097, 19.298], [-5.881, 13.804, 19.279], [-8.432, 21.366, 19.405], [-9.277, 17.24, 19.282], [-3.57, 12.803, 21.678], [-4.406, 8.599, 21.678], [-6.915, 16.166, 21.678], [-7.752, 11.962, 21.678], [-10.26, 19.53, 21.678], [-11.097, 15.326, 21.678], [-5.242, 11.121, 23.189], [-1.061, 11.962, 23.189], [-8.588, 14.485, 23.189], [-4.406, 15.326, 23.189], [-11.933, 17.848, 23.189], [-7.752, 18.689, 23.189], [-1.897, 14.485, 25.46], [-2.734, 10.281, 25.46], [-5.242, 17.848, 25.46], [-6.079, 13.644, 25.46], [-8.588, 21.211, 25.46], [-9.424, 17.007, 25.46], [-3.57, 12.803, 26.97], [-4.406, 8.599, 26.97], [-6.915, 16.166, 26.97], [-7.752, 11.962, 26.97], [-10.26, 19.53, 26.97], [-11.097, 15.326, 26.97]]}, "run_times": ["search of a film's placings with PET-MAD (132 atoms): 117 s on 16 vCPUs (AMD EPYC).", "r²SCAN+rVV10 relaxation of a slab, 5 runs (36 to 132 atoms): 34 to 505 s each on 16 vCPUs (AMD EPYC).", "r²SCAN+rVV10 levels of a slab (132 atoms): 108 s on 16 vCPUs (AMD EPYC)."]}